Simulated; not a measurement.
{"formula": "Hf2Nb3P2", "space_group": "C2/m", "property": "optical response and colour of a metal", "method": {"name": "r²SCAN", "program": "dft", "known_error": "In our tests on 21 metals, its reflectance near 633 nm missed the measured one by 4 percentage points in the median, but by 19 to 28 in copper, TiN and AuAl₂, and in an earlier test by 38 in VN."}, "notes": ["The spectrum is that of independent particles, without local fields or spin–orbit coupling. The free electrons' damping isn't calculated, but taken as 0.1 eV. The transitions between bands are smeared by 0.1 eV, and their lifetimes, which would smooth peaks and dips, are left out.", "A reflectance is a flat surface's at normal incidence, and the colour is that of its mirror reflection in daylight. They and ε are means over polarisations. The film is free-standing and has that mean ε, and the sunlight is AM1.5G. The sphere is far smaller than the wavelength, and a value for a range is a mean over photon energy.", "The lowest plasmon is taken as the first energy at which ε₁ rises through zero with an ε₂ under 2, or under 5 if that zero is sharp. The strongest peak of energy loss can lie far higher. Over 8 eV ε₁ often grazes zero, so the plasmon can be many eV wide, and another zero could have counted. Its energy hasn't been tested against measurement."], "values": {"unscreened_plasma_energy_of_free_electrons_eV": 3.34, "polarisation_of_plasmon_and_onset": "none, as they are those of the mean ε", "lowest_plasmon_eV": 20.07, "interband_onset_eV": null, "reflectance_percent": {"450 nm": 51, "550 nm": 51, "633 nm": 54, "650 nm": 53}, "permittivity_at_633_nm": {"ε1": 4.0, "ε2": 23}, "interband_ε2": {"0.5 eV": 56, "0.75 eV": 47, "1 eV": 39, "1.25 eV": 30, "1.5 eV": 27, "2 eV": 23, "3 eV": 17, "5 eV": 12}, "colour_CIELAB": {"L*": 77, "a*": 2, "b*": 0, "C*": 2}, "sunlight_absorbed_by_an_opaque_piece_percent": 44, "daylight_through_a_10_nm_film_percent": 22, "width_of_hyperbolic_range_eV": 0.0, "absorption_of_a_small_sphere_in_water_um2_per_um3": {"400 to 700 nm": 12, "700 to 1350 nm": 4.7}, "mean_interband_ε2_from_800_to_2500_nm": 39}, "structure": {"cell": {"a": 9.94, "b": 3.56, "c": 7.413, "beta": 112.26}, "sites": [["Hf", "4i", 0.3642, 0, 0.1956], ["Nb", "2a", 0, 0, 0], ["Nb", "4i", 0.1285, 0, 0.4396], ["P", "4i", 0.3341, 0, 0.7834]], "relaxed_in": "r²SCAN", "starting_structure": "a calculated one from the Alexandria database"}, "ground_state": {"method": "r²SCAN", "program": "dft", "energy_above_hull_meV_per_atom": 100, "magnetic_order": "none"}, "notes_on_the_results": {"notes": ["The mean ε₁ first rises through zero at 0.51 eV, but with an ε₂ of 64 that is too damped to count as a plasmon. The lowest zero that is sharp, or has little loss, is the plasmon at 20.07 eV.", "The mean ε₂ of the transitions between bands is already over 1 at 0.3 eV, the lowest energy that is looked at, so no onset is given. A clear window, in which it stays under 1 just above the plasmon, is looked for only where the plasmon lies under 5 eV.", "At 633 nm, depending on the polarisation, the reflectance runs from 51 to 55%, a contrast of 4 points.", "The absorption of a small sphere of it in water has no strong, clear peak between 0.5 and 5 eV, but rises to 40 μm² per μm³ by 5 eV. The sphere's plasmon needs ε₁ near −3.5 and a small ε₂.", "From 2.71 eV to 3.69 eV, ε₁ is negative for one polarisation and positive for another, and that is the widest of several such stretches. But to count as hyperbolic it has to be larger in size than ε₂ in both, and no such range is 0.05 eV wide. Within that stretch it comes nearest at 3.27 eV, where ε is −1.9 + 14i perpendicular to the ab plane and 2.0 + 15i along b."]}, "run_times": {"this_property": ["r²SCAN single point with independent-particle optics (7 atoms, 480 k-points, 240-point k-mesh for the optics, 113 bands, k·p interpolation between the k-points): 2.6 min on 4 vCPUs (Intel Xeon)."]}}